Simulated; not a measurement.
{"formula": "K3NpSb2Se6", "space_group": "C2/m", "property": "electric field gradients and quadrupole couplings", "method": {"name": "r²SCAN+rVV10", "program": "dft", "known_error": "In our tests on 74 crystals, none a known magnet or with a U, 83 quadrupole couplings lay typically 10% from the measured ones, but small ones can be far off, and in four salts with nearly degenerate d orbitals Fe's Mössbauer splittings were mostly 1.6 to 3 times too large."}, "notes": ["The gradients are for atoms at rest. Vzz is the tensor's principal value of largest size. A coupling is the size of eQVzz/h, for the isotope's tabulated quadrupole moment Q (Stone, IAEA, INDC(NDS)-0833, 2021). A site's number counts its element's sites in the structure's order.", "Spin–orbit coupling is left out, which can move the gradients at and beside Np and Sb. In our tests it moved some heavy elements' by next to nothing, and Bi's in Bi₂Se₃ by over half.", "The gradients are those of the magnetic state, whose order, uneven filling of the orbitals or slight distortion can give a site a gradient or an asymmetry that the structure's symmetry forbids. Where it makes a site's atoms differ, the largest is given. An NQR line leaves out the hyperfine field of that order, which would split it.", "The remaining notes are on the crystal's structure and ground state.", "A partly filled 5f shell has several states in r²SCAN, and a calculation can end in one that is up to 0.1 eV per atom above the lowest, with another gap and another ranking of the magnetic orders.", "The ground state's moments on neptunium are the spins alone, without the orbital moments that spin–orbit coupling brings. The real moments on neptunium, and their order, may be quite different, or they may vanish.", "r²SCAN puts the filled 5f levels of neptunium too high and the empty ones too low, so the real gap may be much wider than r²SCAN's.", "With spin–orbit coupling a gap in r²SCAN+rVV10 is usually too narrow, so it needn't be nearer the real one than the gap without.", "r²SCAN+rVV10 can choose the wrong magnetic order, or give one to a crystal that really has none."], "caution": "The crystal's structure or ground state is in some doubt; see the notes after the results.", "structure": {"cell": {"a": 7.324, "b": 12.686, "c": 7.966, "beta": 107.85}, "sites": [["K", "2a", 0, 0, 0], ["K", "4g", 0, 0.3336, 0], ["Np", "2d", 0, 0.5, 0.5], ["Sb", "4h", 0, 0.1668, 0.5], ["Se", "4i", 0.2322, 0, 0.711], ["Se", "8j", 0.2394, 0.3309, 0.711]], "relaxed_in": "r²SCAN+rVV10", "starting_structure": "a calculated one from the Alexandria database"}, "values": {"sites": {"K1": {"Vzz_1e21_V_per_m2": -1.5, "asymmetry": 0.15, "isotope": "39K", "quadrupole_coupling_size_MHz": 2.19, "highest_NQR_line_MHz": 1.1}, "K2": {"Vzz_1e21_V_per_m2": -1.41, "asymmetry": 0.14, "isotope": "39K", "quadrupole_coupling_size_MHz": 2.05, "highest_NQR_line_MHz": 1.03}, "Np": {"Vzz_1e21_V_per_m2": null}, "Sb": {"Vzz_1e21_V_per_m2": -2.21, "asymmetry": 0.0, "Vzz_axis": "at 57° to its shortest bond (to Se)", "isotope": "121Sb", "quadrupole_coupling_size_MHz": 29.0, "highest_NQR_line_MHz": 8.71}, "Se1": {"Vzz_1e21_V_per_m2": -16.3, "asymmetry": 0.07}, "Se2": {"Vzz_1e21_V_per_m2": -16.4, "asymmetry": 0.07}}}, "ground_state": {"method": "r²SCAN+rVV10", "program": "dft", "energy_above_hull_meV_per_atom": 16, "magnetic_order": "antiferromagnetic"}, "notes_on_the_results": {"notes": ["In 10²¹ V/m², Vzz comes out as +5.89 (asymmetry 0.01) at Np. That isn't given as a value, since the f shell may be partly filled, and this calculation can't be relied on for which of its orbitals are filled.", "By Löwdin's projections, Sb's p orbital along the axis of Vzz holds 0.80 electrons, and the two across it 0.77 each on average. These counts move charge from anions to cations, so they compare only between sites with like neighbours, and to about 0.03 electron. In our tests an imbalance of under 0.2 electron followed the gradient poorly.", "The remaining notes are on the crystal's structure and ground state.", "The ground state's band edges weren't searched for again with spin–orbit coupling, so its gap with that may be too wide."]}, "run_times": {"this_property": ["r²SCAN+rVV10 single point with electric field gradients (24 atoms, 60 k-points, spin-polarised): 2.1 min on 16 vCPUs (Intel Xeon).", "r²SCAN+rVV10 single point (24 atoms, 60 k-points, spin-polarised): 2.6 min on 16 vCPUs (Intel Xeon).", "Together these used 75 vCPU-minutes."]}}